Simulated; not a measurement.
{"formula": "Pd7AuSb2", "space_group": "I4/mmm", "property": "Mössbauer parameters", "of": {"nucleus": "121Sb"}, "method": {"name": "r²SCAN", "program": "dft", "known_error": "In our tests its isomer shifts missed 16 measured ones by 0.5 mm/s on average, and its quadrupole couplings missed 83 measured ones of various elements, three of them Sb's, by 10% in the median."}, "notes": ["The parameters are for atoms at rest. Velocities are for the γ ray of 37.13 keV. The coupling is eQVzz, for the ground level's tabulated quadrupole moment Q of −543 mb (Stone, IAEA, INDC(NDS)-0833, 2021).", "The isomer shift is against InSb, from the density at the nucleus by a straight line that is fitted to the measured shifts of 16 sites. In our tests that line put InSb itself at +0.47 mm/s, and not at zero. How well it ranks similar crystals hasn't been tested.", "Spin–orbit coupling is left out, which can move the gradients at and beside Au and Sb. In our tests it moved some heavy elements' by next to nothing, and Bi's in Bi₂Se₃ by over half."], "values": {"sites": {"Sb": {"isomer_shift_mm_per_s": 1.42, "quadrupole_coupling_mm_per_s": 3.59, "Vzz_1e21_V_per_m2": -8.18, "asymmetry": 0, "Vzz_axis": "along c"}}}, "structure": {"cell": {"a": 4.016, "c": 21.978}, "sites": [["Pd", "2a", 0, 0, 0], ["Pd", "4d", 0, 0.5, 0.25], ["Pd", "8g", 0, 0.5, 0.091], ["Au", "2b", 0, 0, 0.5], ["Sb", "4e", 0, 0, 0.168]], "relaxed_in": "r²SCAN", "starting_structure": "a calculated one from the Alexandria database"}, "ground_state": {"method": "r²SCAN", "program": "dft", "energy_above_hull_meV_per_atom": 71, "magnetic_order": "none"}, "notes_on_the_results": {"notes": ["By Löwdin's projections, Sb's valence shell holds 1.57 s and 3.26 p electrons, of which the p orbital along the axis of Vzz holds 1.15 electrons, and the two across it 1.06 each on average. These counts move charge from anions to cations, so they compare only between sites with like neighbours, and to about 0.03 electron. In our tests an imbalance of under 0.2 electron followed the gradient poorly. In a few test crystals an s electron was worth about −19 mm/s of shift, and a p electron +1."]}, "run_times": {"this_property": ["r²SCAN single point with electric field gradients (10 atoms, 2,304 k-points): 9 s on 16 vCPUs (AMD EPYC).", "r²SCAN single point with electric field gradients (10 atoms, 1,024 k-points): 50 s on 4 vCPUs (Intel Xeon).", "r²SCAN single point (10 atoms, 576 k-points): 52 s on 4 vCPUs (Intel Xeon).", "Together these used 9.2 vCPU-minutes."]}}